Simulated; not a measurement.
{"series": "Selective deposition: a molecule's loss from a layer of each inhibitor on bare Ru(0001), by H₂ [hydrogen]", "what_changes": "the inhibitor", "about": "These values are gathered from the members' own records, and the series may have further members that aren't given here. A pair of members is compared in the methods that have both. The methods disagree on it if two put it in opposite orders, each by more than any stated margin, and it's otherwise too close to tell if one is within that margin. Signs are counted likewise. A percentage is null where the mean size is within the margin. Agreement between methods doesn't show that they're right.", "quantities": [{"quantity": "the energy of the fastest reaction's top, from the reactants, in eV", "methods_and_checks": ["Each member is the first loss from one small, full layer, of a molecule from its better-held half (or of the nearest pairs, for a disulfide). A molecule's going back as it came is left out of the losses by heat. Which sorts were searched depends on what lies near those molecules, such as a proton of the face's, so a difference between members may be their packings' doing. A lower path, or another reaction altogether, may exist. Plane-wave PAW DFT on slabs in the DFT code. Learned potentials proposed the structures, r²SCAN+rVV10 converged them, and any other method is a single point on those. Energies have no zero-point terms. The fastest of the searched reactions is taken for each member, by transition-state theory at 250 °C and 10 Pa, so its sort can change along the series. No rate can exceed the gas's collisions with a site. A star marks what is bound to the surface, and an amorphous face is one small patch, whose sites may not be typical. A product can fall back until its by-product leaves, or until a further step uses it up, which is assumed to take a second. An H atom that splits off an arriving molecule on a metal is assumed not to return. This method's transition states missed our check against measurements: r²SCAN+rVV10 put 18 of 19, mostly of small molecules on silicon and metals, lower against the gas than experiments do, and was off by 0.38 eV on average (76% of their mean size, or 3.7 decades in a rate at 250 °C), and rev-vdW-DF2 by 0.30 eV (59%). A second check judged r²SCAN+rVV10's mean errors by pass marks that we fixed beforehand. Its measurements are mostly of small molecules, and its desorptions mostly of weakly bound ones, near 200 K. The 55 free-energy barriers to desorption from metals were 22% off, mostly too high, which passes, but is no better than guessing one value for all (rev-vdW-DF2 was 30% off, mostly too low, and misses). Without Au and Ag r²SCAN+rVV10's error is 32%, which would miss. The 31 on bare oxides and graphite were 18% off, which passes (rev-vdW-DF2 was 29% off, and misses). The 20 prefactors of desorption were 1.5 decades off, mostly too high, which only just passes, but is no better than guessing one value for all. The 16 free-energy barriers to a first reaction on metals were 26% off, mostly too low, which misses (rev-vdW-DF2 was 26% off, mostly too low, and misses). The 14 free-energy barriers to a layer's decomposition on metals were 51% off, mostly too high, which misses, and is no better than guessing one value for all (rev-vdW-DF2 was 50% off, and misses). The worst was four times too high, in a perfect layer that left its fragments no free site, and 3 more layers gave no value. The 10 chances that a precursor reacts at a collision were 4.2 decades off, too high in 8, which misses, and is no better than guessing one value for all (rev-vdW-DF2 was 4.0 decades off, too high in 8, and misses). About half of those references are our estimates from the dose that saturates a face, whereas the calculation is for its best site. The 12 chances that H₂ or CH₄ reacts at a collision with a metal were 1.6 decades off, too high in 12, which passes (rev-vdW-DF2 was 1.0 decades off, too high in 10, and passes). The 43 full layers' densities were 27% off, which misses. On metals the outcome was right for 42 of 43 molecules that react on heating, and 18 of 27 that leave whole, which misses. Another 5 of its slowest cases hadn't ended. No rate was checked for a precursor of Mo, Ru or Hf, on a native oxide, or for any precursor on a layer. These are calculated steps on ideal slabs, and no forecast of whether or where a film grows, even where the methods agree. A rule that we built on such steps called 22 of 50 published cases of selective deposition rightly (44%), where always saying “no selectivity” gets 25."], "members": [{"member": "BuCCH [1-hexyne]", "note": "C₆H₉* + H₂ → BuCCH + H*. A stretch of its way has no located saddle, and a higher one may lie there. In r²SCAN+rVV10 its products lie 0.30 eV above that top, which can matter more to its rate. Its cell is the wider one. The layer is crowded, in that its weakest molecule gains 1.3 eV less than a lone one in r²SCAN+rVV10. Any one molecule's loss can relieve that, so a fast loss may only thin the layer.", "r²SCAN+rVV10": 1.24, "rev-vdW-DF2": 1.29, "optB88-vdW": 1.34}, {"member": "BuSH [butanethiol]", "note": "C₄H₉S* + H₂ → BuSH + H*. Another proposed path, which might be lower, came to nothing in DFT. A stretch of its way has no located saddle, and a higher one may lie there. Its saddle is very loose, or another motion's. In r²SCAN+rVV10 its products lie 0.89 eV above that top, which can matter more to its rate. Its cell is the wider one. The layer is crowded, in that its weakest molecule gains 1.0 eV less than a lone one in r²SCAN+rVV10. Any one molecule's loss can relieve that, so a fast loss may only thin the layer.", "r²SCAN+rVV10": 0.68, "rev-vdW-DF2": 0.72, "optB88-vdW": 0.76}, {"member": "EtSH [ethanethiol]", "note": "C₂H₅S* + H₂ → EtSH + H*. Its cell is the wider one. The layer is crowded, in that its weakest molecule gains 1.5 eV less than a lone one in r²SCAN+rVV10. Any one molecule's loss can relieve that, so a fast loss may only thin the layer.", "r²SCAN+rVV10": 0.74, "rev-vdW-DF2": 0.79, "optB88-vdW": 0.79}, {"member": "Et₂S [diethyl sulfide]", "note": "C₂H₅S* + H₂ → C₂H₆S + H*. In r²SCAN+rVV10 its products lie 0.89 eV above that top, which can matter more to its rate. Its cell is the wider one. The bound molecule has a bond far longer than in the gas (H–H, by 28%), so it's only loosely called whole. The layer is crowded, in that its weakest molecule gains 0.5 eV less than a lone one in r²SCAN+rVV10. Any one molecule's loss can relieve that, so a fast loss may only thin the layer. ", "rev-vdW-DF2": 0.88, "optB88-vdW": 0.9}, {"member": "HCOOH [formic acid]", "note": "CHO₂* + H₂ → HCOOH + H*. In r²SCAN+rVV10 its products lie 0.55 eV above that top, which can matter more to its rate. Its cell is the wider one. ", "rev-vdW-DF2": 0.62, "optB88-vdW": 0.72}, {"member": "MeSH [methanethiol]", "note": "CH₃S* + H₂ → MeSH + H*. In r²SCAN+rVV10 its products lie 0.79 eV above that top, which can matter more to its rate. Its cell is the wider one. The layer is crowded, in that its weakest molecule gains 1.0 eV less than a lone one in r²SCAN+rVV10. Any one molecule's loss can relieve that, so a fast loss may only thin the layer.", "r²SCAN+rVV10": 0.59, "rev-vdW-DF2": 0.7, "optB88-vdW": 0.87}, {"member": "MeSO₃H [methanesulfonic acid]", "note": "CH₃O₃S* + H₂ → MeSO₃H + H*. A stretch of its way has no located saddle, and a higher one may lie there. In r²SCAN+rVV10 its products lie 1.31 eV above that top, which can matter more to its rate. Its cell is the wider one. The layer is crowded, in that its weakest molecule gains 1.0 eV less than a lone one in r²SCAN+rVV10. Any one molecule's loss can relieve that, so a fast loss may only thin the layer. ", "r²SCAN+rVV10": 0.8, "rev-vdW-DF2": 0.82, "optB88-vdW": 0.88}, {"member": "OctSH [1-octanethiol]", "note": "C₈H₁₇S* + H₂ → OctSH + H*. In r²SCAN+rVV10 its products lie 2.00 eV above that top, which can matter more to its rate. Its cell is the wider one. The layer is crowded, in that its weakest molecule gains 1.1 eV less than a lone one in r²SCAN+rVV10. Any one molecule's loss can relieve that, so a fast loss may only thin the layer.", "r²SCAN+rVV10": 0.79, "optB88-vdW": 0.84}, {"member": "PhNMe₂ [N,N-dimethylaniline]", "note": "C₈H₁₀N* + H₂ → PhNMe₂ + H*. Its saddle is very loose, or another motion's. In r²SCAN+rVV10 its products lie 1.32 eV above that top, which can matter more to its rate. Its cell is the wider one. The layer is crowded, in that its weakest molecule gains 1.3 eV less than a lone one in r²SCAN+rVV10. Any one molecule's loss can relieve that, so a fast loss may only thin the layer.", "r²SCAN+rVV10": 0.34, "rev-vdW-DF2": 0.37, "optB88-vdW": 0.35}, {"member": "PhSH [benzenethiol]", "note": "C₆H₅S* + H₂ → PhSH + H*. Its cell is the wider one. The layer is crowded, in that its weakest molecule gains 0.4 eV less than a lone one in r²SCAN+rVV10. Any one molecule's loss can relieve that, so a fast loss may only thin the layer.", "r²SCAN+rVV10": 0.57, "rev-vdW-DF2": 0.62, "optB88-vdW": 0.62}, {"member": "SiMe₂(NMe₂)₂ [bis(dimethylamino)dimethylsilane]", "note": "C₆H₁₇N₂Si* + H₂ → SiMe₂(NMe₂)₂ + H*. In r²SCAN+rVV10 its products lie 0.39 eV above that top, which can matter more to its rate. Its cell is the wider one. The layer is crowded, in that its weakest molecule gains 1.4 eV less than a lone one in r²SCAN+rVV10. Any one molecule's loss can relieve that, so a fast loss may only thin the layer.", "r²SCAN+rVV10": 0.23, "rev-vdW-DF2": 0.31, "optB88-vdW": 0.35}, {"member": "SiMe₃(NMe₂) [(dimethylamino)trimethylsilane]", "note": "C₅H₁₄NSi* + H₂ → SiMe₃(NMe₂) + H*. In r²SCAN+rVV10 its products lie 0.73 eV above that top, which can matter more to its rate. Its cell is the wider one. The face has rearranged under the bound molecule, in that 2 of its Ru–C and 1 of its Ru–H bonds parted. The binding includes that, and no barrier to it was searched for. The bound molecule has a bond far longer than in the gas (H–H, by 31%), so it's only loosely called whole. The layer is crowded, in that its weakest molecule gains 0.4 eV less than a lone one in r²SCAN+rVV10. Any one molecule's loss can relieve that, so a fast loss may only thin the layer. ", "r²SCAN+rVV10": -0.13, "rev-vdW-DF2": 0.01, "optB88-vdW": 0.06}, {"member": "aniline", "note": "C₆H₆N* + H₂ → aniline + H*. In r²SCAN+rVV10 its products lie 2.00 eV above that top, which can matter more to its rate. Its cell is the wider one. The layer is crowded, in that its weakest molecule gains 0.5 eV less than a lone one in r²SCAN+rVV10. Any one molecule's loss can relieve that, so a fast loss may only thin the layer. ", "rev-vdW-DF2": -0.07, "optB88-vdW": 0.04}, {"member": "tBuCOOH [pivalic acid]", "note": "C₅H₉O₂* + H₂ → tBuCOOH + H*. In r²SCAN+rVV10 its products lie 0.80 eV above that top, which can matter more to its rate. Its cell is the wider one. The bound molecule has a bond far longer than in the gas (H–H, by 20%), so it's only loosely called whole. The layer is crowded, in that its weakest molecule gains 0.6 eV less than a lone one in r²SCAN+rVV10. Any one molecule's loss can relieve that, so a fast loss may only thin the layer. ", "r²SCAN+rVV10": 0.11, "rev-vdW-DF2": 0.19, "optB88-vdW": 0.27}]}, {"quantity": "the fastest reaction's barrier from the bound molecule, in eV"}, {"quantity": "the fastest reaction's effective free-energy barrier G at 250 °C and 10 Pa, in eV, such that its rate for a site is (kT/h) exp(−G/kT)"}]}